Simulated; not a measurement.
{"formula": "NaLiCdBr4", "space_group": "Imma", "property": "spin–orbit splittings at the band edges", "method": {"name": "r²SCAN with spin–orbit coupling", "program": "dft", "known_error": "In our tests on 11 semiconductors with no atom heavier than tellurium, r²SCAN's split-off energies were typically 5% under the measured ones (in Carrier and Wei, arXiv:cond-mat/0403409), while its gaps are usually too narrow, and its spin splittings have had only one test against measurement (Sakano et al., arXiv:1205.3005)."}, "notes": ["The bands, and so the gap, were made self-consistent with spin–orbit coupling, with no atom moved.", "The crystal has an inversion, which with time reversal keeps every level twofold, so no band's spins are split.", "The remaining notes are on the crystal's structure and ground state.", "The gap of a halide in r²SCAN+rVV10 is typically 25 to 35% too narrow, by our tests."], "structure": {"cell": {"a": 8.073, "b": 8.211, "c": 11.433}, "sites": [["Na", "4c", 0.25, 0.25, 0.25], ["Li", "4e", 0, 0.25, 0.6402], ["Cd", "4a", 0, 0, 0], ["Br", "8h", 0, 0.0029, 0.2382], ["Br", "8i", 0.2413, 0.25, 0.9965]], "relaxed_in": "r²SCAN+rVV10", "starting_structure": "a calculated one from the Alexandria database"}, "values": {"r²SCAN_gap_without_the_coupling_eV": 3.52, "r²SCAN_gap_with_the_coupling_eV": 3.42, "valence_top_at": "Γ", "conduction_bottom_at": "Γ", "valence_spin_splitting_meV": 0, "valence_spin_splitting_coefficient_α_eV_Å": 0, "conduction_spin_splitting_meV": 0, "conduction_spin_splitting_coefficient_α_eV_Å": 0}, "ground_state": {"method": "r²SCAN+rVV10", "program": "dft", "energy_above_hull_meV_per_atom": 22, "magnetic_order": "none"}, "notes_on_the_results": {"notes": ["Without the coupling, neither edge is a threefold level that lies clear of the other bands, so no split-off energy is given."]}, "run_times": {"this_property": ["r²SCAN single point, 2 runs (14 atoms): 15 s (3×3×3 k-mesh) and 28 s (5×5×5 k-mesh) on 4 vCPUs (Intel Xeon).", "r²SCAN single point with band energies (14 atoms, 3×3×3 k-mesh, bands at 55 k-points): 16 s on 16 vCPUs (Intel Xeon).", "r²SCAN single point with band energies (14 atoms, 3×3×3 k-mesh, bands at 11 k-points): 19 s on 4 vCPUs (Intel Xeon).", "r²SCAN+SOC single point with band energies (14 atoms, 3×3×3 k-mesh, with a search for the band edges over many further k-points): 16 s on 16 vCPUs (Intel Xeon).", "Together these used 13 vCPU-minutes."]}}